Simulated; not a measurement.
{"material": "amorphous Sn₆₄In₃₆ oxide", "nominal_atomic_percent": {"In": 12.77, "O": 64.54, "Sn": 22.7}, "how_its_cells_were_made": "The learned potential PET-MAD-S 1.6 cooled 6 melts of about 100 atoms (starting temperature 3400 to 3800 K) at 74 to 250 K/ps, with its pressure corrected to DFT's, to 45% of their starting temperature, and then to 300 K in a few ps. VASP, in r²SCAN+rVV10 without spin, then relaxed each glass's atoms and volume at 0 K. Springs kept the hot anions from pairing. So fast a quench leaves more disorder than a real glass has, and the composition may really crystallise or unmix.", "cells": 6, "density": {"method": "The volume that VASP's r²SCAN+rVV10 gave after the learned potential's quench.", "known_error": "It was 4% from the measured density (root mean square) in 45 oxide glasses and dense films.", "g_per_cm3": 6.6}, "thermal_conductivity": {"method": "Calculated by the harmonic theory of Allen and Feldman, in r²SCAN+rVV10 without spin, by our plane-wave PAW DFT code. That relaxed each cell's atoms again at its volume, to 0.003 eV/Å, and found its force constants by perturbation theory, at 500 eV and Γ. They were interpolated to 4×4×4 wavevectors, with the long-ranged forces of the Born charges. A mode's diffusivity sums its couplings to the others by the heat flux, and we gave that sum's delta function a Gaussian's standard deviation of 1 to 1.1 meV, which is four spacings of the lower half of the modes. The modes have Bose–Einstein statistics, and the structure is frozen at every temperature. Anharmonicity, the long free paths of sound waves, any electrons' heat and a film's interfaces are left out.", "known_error": "It usually reads low, and it failed its check on films. For about 55 bulk oxide glasses at room temperature, it gave a median 0.8 of the measured value, and 0.65 to 1.1 for eight in ten. About a quarter of those were measured as diffusivities, which we multiplied by our own heat capacities. For 19 oxide and nitride films the median was 0.8 too, but that range was 0.5 to 1.6, and it predicted the changes between one laboratory's films no better than assuming none. In–Zn and In–Ga–Zn oxides read 0.45 to 0.75, and no oxide of Hf or Zr could be checked. Other temperatures are nearly unchecked, and the cold values can be much lower still, as Si₃N₄'s was at 100 K.", "numerical_tests": "In tests on three to fourteen oxide cells each, other k-points, a higher cutoff or HSE06 moved the value at 300 K by under 2%. Twice the atoms moved Al₂O₃'s by 2%, and SiO₂'s by −1 ± 8%. VASP's force constants, with our own sum, agreed within 3% in two cells.", "at_300_k_w_per_m_k": 0.782, "its_standard_error_over_the_cells": 0.01, "by_cell_at_300_k_w_per_m_k": {"1": 0.766, "2": 0.829, "3": 0.804, "4": 0.738, "5": 0.774, "6": 0.78}, "thermal_diffusivity_at_300_k_mm2_per_s": 0.322, "by_temperature_w_per_m_k": {"100 K": 0.425, "150 K": 0.565, "200 K": 0.664, "250 K": 0.733, "300 K": 0.782, "400 K": 0.841, "500 K": 0.874, "600 K": 0.893}}, "minimum_thermal_conductivity": {"method": "Cahill and Pohl's formula, for comparison, with the speeds of sound from Voigt's averages of VASP's r²SCAN+rVV10 elastic constants. For those a learned potential proposed how the ions follow a strain.", "known_error": "For about 75 oxides and nitrides, the value at 300 K was a median 1.0 times the measured one, and 0.7 to 1.6 for eight in ten. Such cells' Young's moduli average about a fifth under the measured ones, so the speeds are probably a tenth low.", "longitudinal_and_transverse_speeds_km_per_s": [5.02, 2.54], "at_300_k_w_per_m_k": 0.91, "at_high_temperature_w_per_m_k": 1.0}, "thermodynamics": {"method": "Our harmonic sums over the same r²SCAN+rVV10 modes of our DFT code, at constant volume.", "known_error": "They weren't checked against measurements. They leave out anharmonicity, expansion, the glass transition and the configurational entropy.", "heat_capacity_j_per_g_k": {"100 K": 0.158, "150 K": 0.233, "200 K": 0.292, "250 K": 0.336, "300 K": 0.368, "400 K": 0.408, "500 K": 0.431, "600 K": 0.445}, "vibrational_entropy_at_300_k_j_per_k_and_mole_of_atoms": 20.6, "zero_point_energy_mev_per_atom": 66.0}, "vibrations": {"method": "Our sums over the same harmonic r²SCAN+rVV10 modes and Allen–Feldman diffusivities of our DFT code, with the cells pooled. A participation ratio is 1 where all atoms share a mode's energy equally.", "known_error": "They weren't checked against measurements. In four cells of various glasses, VASP's wavenumbers agreed within about 5 cm⁻¹ (root mean square). So small a cell describes the lowest band poorly, and overstates a localised mode's participation ratio.", "columns": ["per cent of the modes", "their mean diffusivity in mm²/s", "per cent of the conductivity at 300 K", "their mean participation ratio at Γ", "per cent of the infrared intensity at Γ, by the Born charges of every cell"], "by_wavenumber_per_cm": {"0 to 50": [1.7, 0.875, 6.1, 0.16, 0.2], "50 to 100": [8.0, 0.495, 15.9, 0.26, 1.1], "100 to 150": [10.6, 0.43, 18.0, 0.31, 2.1], "150 to 200": [9.6, 0.379, 14.0, 0.37, 4.5], "200 to 250": [9.3, 0.307, 10.6, 0.38, 6.3], "250 to 300": [7.6, 0.233, 6.3, 0.37, 7.2], "300 to 350": [6.3, 0.206, 4.3, 0.32, 9.9], "350 to 400": [5.8, 0.219, 4.0, 0.28, 10.0], "400 to 450": [6.2, 0.239, 4.3, 0.27, 13.3], "450 to 500": [6.4, 0.271, 4.7, 0.26, 12.3], "500 to 550": [6.2, 0.266, 4.0, 0.27, 11.1], "550 to 600": [5.9, 0.245, 3.2, 0.23, 7.9], "600 to 650": [5.4, 0.214, 2.3, 0.22, 6.3], "650 to 700": [5.0, 0.175, 1.6, 0.17, 3.8], "700 to 750": [3.6, 0.099, 0.6, 0.11, 2.5], "750 to 800": [1.9, 0.037, 0.1, 0.04, 1.5], "800 to 850": [0.3, 0.005, 0.0, 0.02, 0.3]}}, "dielectric_response": {"method": "Perturbation theory in r²SCAN+rVV10 by our DFT code, on a shifted 2×2×2 mesh, with the ions' part from the harmonic modes at Γ. One soft mode can dominate that part in a cell, so these are medians over every cell.", "known_error": "These weren't themselves checked against measurements. In 356 oxide cells both constants were a median 2% above those of a method in VASP, whose static constant erred by about 25% against measured oxides. That one was 1.6 to 1.8 times too high for five of nine films with much La or Zr, and only 0.4 to 0.6 of the four highest measured constants, those of Nb₂O₅, SrTa₂O₆, LaLuO₃ and a bismuth borate.", "electronic_dielectric_constant": 4.31, "static_dielectric_constant": 15.2, "mean_born_charges_e": {"In": 3.36, "O": -2.1, "Sn": 4.06}}, "notes_on_the_results": {"remarks": ["2 of the 6 melts showed Bragg peaks at first, and ended amorphous only when cooled again, faster."]}, "run_times": ["r²SCAN+rVV10 relaxation, perturbation theory with a field and Allen–Feldman sums in our DFT code, 6 runs (96 to 104 atoms): 582 to 754 s each on 16 vCPUs (AMD EPYC)."]}